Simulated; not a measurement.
{"material": "monolayer α-In₂Se₃ (tetrahedral In down) on As(0001)", "family": "contacts to monolayer semiconductors", "design": {"channel": "tetra-down-In2Se3", "contact": "As", "face": null}, "system": "monolayer α-In₂Se₃ (tetrahedral In down) on As(0001)", "channel": "α-In₂Se₃ (tetrahedral In down)", "contact": "As", "contact_structure": "arsenic type", "contact_face": "(0001)", "method": "One unstrained sheet on a slab of the contact, relaxed in r²SCAN+rVV10 by our DFT code, with 0.1 eV of Gaussian smearing, from a structure that the learned potential PET-MAD had chosen and relaxed. The free sheet's HSE06 band edges, with spin–orbit shifts from r²SCAN in VASP, are placed by the electrostatic potential at the sheet's innermost atoms. The values are the cells' weighted mean.", "check_against_measurements": {"summary": "Against published spectra of 18 monolayers on clean conductors (such as those of Bruix et al.), hole barriers were 0.20 eV off (root mean square, and 0.64 at worst), and the change from one channel to another 0.13 eV off, while three monolayer transistors' electron barriers (Xing et al. and Liu et al.) were 0.16 to 0.63 eV under the calculated ones. The change from one contact to another is much less sure: in those spectra it was 0.23 eV off, no better than predicting no change (0.20), and in devices, mostly of thicker flakes that were calculated as one sheet, it was 0.34 eV off against 0.42, a gain that rests on one laboratory's series, with only 5 of 14 large calculated changes measured at half their size or more. One more measured contact gave no result, as its relaxation didn't settle. A later comparison, with one spectrum each of MoSSe, WSSe, PtTe₂, phosphorene, arsenene and PbI₂ (such as that of Sakano et al.), was worse: their hole barriers were 0.38 eV off (0.73 for phosphorene), and a change of channel 0.41 eV, against 0.73 for predicting none. Beyond those, only the dichalcogenides of Mo and W, PtSe₂, InSe and GaSe were compared. The other properties, the metallic compounds and most of the other contacts weren't.", "properties": {"electron barrier": {"bar": "missed, with an error of 0.23 eV in a change of contact in spectra, against 0.20 for predicting no change, though it met the bar in devices and, over all the spectra, for a change of channel", "least_change_taken_as_resolved": "0.45 eV"}, "hole barrier": {"bar": "missed, with an error of 0.23 eV in a change of contact in spectra, against 0.20 for predicting no change, though it met the bar in devices and, over all the spectra, for a change of channel", "least_change_taken_as_resolved": "0.45 eV"}}, "failed": {"a barrier's change between two contacts, against spectra": "an error in a change of 0.23 eV, against a bar of 0.40 and 0.20 for predicting no change, though it beat that against devices"}}, "limits": "This is an ideal, clean and static contact to an undoped sheet, unlike a metal that is evaporated straight onto one. The free sheet's edges are moved rigidly, which leaves out the contact's screening of the gap and the mixing of their states. Barriers read from transistors can be far lower. Only pure Fe, Co and Ni have spin, and no charge density wave is looked for, though a contact's free top layer can relax into one. The sheet can shift one thin slab's work function by up to about 0.3 eV.", "notes": ["its edges are moved with the potential at its middle, so once carriers enter a band that lies on one side, the barriers can be off by about 0.3 eV"], "definitions": "The electron barrier is the sheet's conduction edge less the Fermi level, and the hole barrier the Fermi level less its valence edge. The spacing is between the two facing planes of atoms. The work of separation parts the two without letting either relax.", "free_sheet": {"structure": "α", "lattice_A": [4.028, 4.028], "ionisation_energy_eV": 5.498, "electron_affinity_eV": 3.96}, "values": {"electron_barrier_eV": 0.716, "hole_barrier_eV": 0.821, "work_function_of_slab_underside_eV": 4.713, "vacuum_level_change_on_adding_sheet_eV": 1.334, "rigid_work_of_separation_J_per_m2": 0.231, "spacing_between_outer_planes_A": 3.369}, "cells": [{"contact_thickness": "6 planes", "contact_strains": [0.0295, 0.0295], "area_A2": 168.6, "weight": 0.5, "values": {"electron_barrier_eV": 0.74, "hole_barrier_eV": 0.798, "work_function_of_slab_underside_eV": 4.736, "vacuum_level_change_on_adding_sheet_eV": 1.334, "rigid_work_of_separation_J_per_m2": 0.23, "spacing_between_outer_planes_A": 3.369}, "largest_force_eV_per_A": 0.001, "structure_from_learned_potential": {"cell_A": [[0.0, 13.953, 0.0], [-12.083, -6.976, 0.0], [0.0, 0.0, 32.534]], "symbols": ["Se", "In", "Se", "In", "Se", "Se", "In", "Se", "In", "Se", "Se", "In", "Se", "In", "Se", "Se", "In", "Se", "In", "Se", "Se", "In", "Se", "In", "Se", "Se", "In", "Se", "In", "Se", "Se", "In", "Se", "In", "Se", "Se", "In", "Se", "In", "Se", "Se", "In", "Se", "In", "Se", "Se", "In", "Se", "In", "Se", "Se", "In", "Se", "In", "Se", "Se", "In", "Se", "In", "Se", "As", "As", "As", "As", "As", "As", "As", "As", "As", "As", "As", "As", "As", "As", "As", "As", "As", "As", "As", "As", "As", "As", "As", "As", "As", "As", "As", "As", "As", "As", "As", "As", "As", "As", "As", "As", "As", "As", "As", "As", "As", "As", "As", "As", "As", "As", "As", "As", "As", "As", "As", "As", "As", "As", "As", "As", "As", "As", "As", "As", "As", "As", "As", "As", "As", "As", "As", "As", "As", "As", "As", "As", "As", "As", "As", "As", "As", "As"], "positions_A": [[-14.759, 3.4, 18.8], [-14.791, 5.732, 20.034], [-14.764, 5.746, 22.541], [-12.746, 4.586, 24.25], [-14.766, 3.412, 25.524], [-10.727, 3.443, 18.822], [-10.747, 5.768, 20.051], [-10.734, 5.759, 22.555], [-8.717, 4.583, 24.224], [-10.726, 3.417, 25.534], [-12.78, 6.903, 18.813], [-12.776, 9.25, 20.008], [-12.743, 9.242, 22.514], [-10.726, 8.072, 24.235], [-12.752, 6.921, 25.532], [-14.779, 10.39, 18.73], [-14.771, 12.72, 19.965], [-14.756, 12.732, 22.475], [-12.744, 11.557, 24.187], [-14.767, 10.408, 25.488], [-8.749, 6.936, 18.788], [-8.74, 9.255, 20.017], [-8.722, 9.249, 22.525], [-6.698, 8.075, 24.199], [-8.701, 6.912, 25.522], [-10.755, 10.404, 18.767], [-10.732, 12.726, 20.007], [-10.722, 12.731, 22.515], [-8.716, 11.56, 24.216], [-10.736, 10.404, 25.517], [-12.73, 13.888, 18.761], [-12.745, 16.198, 20.03], [-12.74, 16.219, 22.536], [-10.735, 15.045, 24.224], [-12.754, 13.874, 25.504], [-4.697, 6.915, 18.729], [-4.711, 9.221, 20.002], [-4.696, 9.244, 22.51], [-2.676, 8.073, 24.194], [-4.684, 6.9, 25.489], [-6.721, 10.396, 18.765], [-6.717, 12.718, 20.012], [-6.705, 12.725, 22.52], [-4.69, 11.567, 24.223], [-6.701, 10.395, 25.517], [-8.713, 13.899, 18.774], [-8.707, 16.22, 20.022], [-8.713, 16.216, 22.529], [-6.708, 15.05, 24.206], [-8.716, 13.886, 25.52], [-4.706, 13.865, 18.767], [-4.706, 16.21, 19.98], [-4.691, 16.209, 22.489], [-2.677, 15.053, 24.207], [-4.692, 13.897, 25.515], [-6.713, 17.392, 18.751], [-6.71, 19.715, 19.986], [-6.71, 19.711, 22.494], [-4.69, 18.539, 24.161], [-6.688, 17.38, 25.5], [0.031, -0.019, 15.292], [-0.913, 3.75, 15.367], [-3.701, 1.074, 15.353], [-6.511, -1.609, 15.358], [-9.28, -4.315, 15.348], [-1.884, 7.531, 15.346], [-4.656, 4.817, 15.387], [-7.461, 2.115, 15.348], [-10.247, -0.55, 15.346], [-2.785, 11.302, 15.301], [-5.587, 8.593, 15.362], [-8.368, 5.862, 15.324], [-11.185, 3.205, 15.279], [-8.985, 3.723, 14.058], [-9.887, 7.501, 14.06], [-0.627, 11.808, 14.015], [-3.431, 9.128, 14.084], [-6.185, 6.425, 14.11], [-10.843, -2.7, 14.1], [-1.542, 1.62, 14.086], [-4.354, -1.052, 14.079], [-7.123, -3.758, 14.099], [-11.801, 1.044, 14.064], [-2.491, 5.356, 14.125], [-5.271, 2.678, 14.118], [-8.071, -0.022, 14.095], [-10.534, 5.366, 11.772], [-11.464, -4.83, 11.772], [-2.169, -0.537, 11.772], [-4.957, 10.733, 11.772], [-7.746, 8.05, 11.772], [-0.31, 5.903, 11.772], [-3.098, 3.22, 11.772], [-5.887, 0.537, 11.772], [-8.675, -2.147, 11.772], [-1.239, 9.66, 11.772], [-4.028, 6.976, 11.772], [-6.816, 4.293, 11.772], [-9.605, 1.61, 11.772], [-7.436, 2.147, 10.523], [-8.366, 5.903, 10.523], [-11.154, 3.22, 10.523], [-1.859, 7.513, 10.523], [-4.648, 4.83, 10.523], [-9.295, -4.293, 10.523], [-12.084, 6.976, 10.523], [-2.788, 11.27, 10.523], [-5.577, 8.586, 10.523], [-10.224, -0.537, 10.523], [-0.93, 3.756, 10.523], [-3.718, 1.073, 10.523], [-6.506, -1.61, 10.523], [-8.985, 3.756, 8.257], [-9.915, 7.513, 8.257], [-0.62, 11.806, 8.257], [-3.408, 9.123, 8.257], [-6.197, 6.44, 8.257], [-10.844, -2.683, 8.257], [-1.549, 1.61, 8.257], [-4.338, -1.073, 8.257], [-7.126, -3.756, 8.257], [-11.774, 1.073, 8.257], [-2.479, 5.366, 8.257], [-5.267, 2.683, 8.257], [-8.056, 0.0, 8.257], [-5.887, 0.537, 7.0], [-6.816, 4.293, 7.0], [-9.605, 1.61, 7.0], [-0.31, 5.903, 7.0], [-3.098, 3.22, 7.0], [-7.746, 8.05, 7.0], [-10.534, 5.366, 7.0], [-1.239, 9.66, 7.0], [-4.028, 6.976, 7.0], [-8.675, -2.147, 7.0], [-11.464, -4.83, 7.0], [-2.169, -0.537, 7.0], [-4.957, 10.733, 7.0]]}, "structure_after_dft": {"cell_A": [[0.0, 13.953, 0.0], [-12.083, -6.976, 0.0], [0.0, 0.0, 32.534]], "symbols": ["Se", "In", "Se", "In", "Se", "Se", "In", "Se", "In", "Se", "Se", "In", "Se", "In", "Se", "Se", "In", "Se", "In", "Se", "Se", "In", "Se", "In", "Se", "Se", "In", "Se", "In", "Se", "Se", "In", "Se", "In", "Se", "Se", "In", "Se", "In", "Se", "Se", "In", "Se", "In", "Se", "Se", "In", "Se", "In", "Se", "Se", "In", "Se", "In", "Se", "Se", "In", "Se", "In", "Se", "As", "As", "As", "As", "As", "As", "As", "As", "As", "As", "As", "As", "As", "As", "As", "As", "As", "As", "As", "As", "As", "As", "As", "As", "As", "As", "As", "As", "As", "As", "As", "As", "As", "As", "As", "As", "As", "As", "As", "As", "As", "As", "As", "As", "As", "As", "As", "As", "As", "As", "As", "As", "As", "As", "As", "As", "As", "As", "As", "As", "As", "As", "As", "As", "As", "As", "As", "As", "As", "As", "As", "As", "As", "As", "As", "As", "As", "As"], "positions_A": [[-14.752, 3.4, 18.714], [-14.783, 5.733, 19.951], [-14.765, 5.741, 22.458], [-12.75, 4.589, 24.167], [-14.774, 3.415, 25.441], [-10.72, 3.441, 18.743], [-10.738, 5.768, 19.972], [-10.74, 5.754, 22.478], [-8.72, 4.589, 24.133], [-10.727, 3.419, 25.453], [-12.77, 6.902, 18.728], [-12.765, 9.257, 19.914], [-12.749, 9.235, 22.423], [-10.73, 8.075, 24.137], [-12.759, 6.929, 25.445], [-14.769, 10.394, 18.626], [-14.761, 12.723, 19.873], [-14.757, 12.729, 22.384], [-12.749, 11.557, 24.084], [-14.773, 10.411, 25.394], [-8.746, 6.936, 18.697], [-8.733, 9.26, 19.927], [-8.726, 9.245, 22.436], [-6.699, 8.081, 24.101], [-8.704, 6.919, 25.435], [-10.746, 10.412, 18.666], [-10.718, 12.734, 19.918], [-10.726, 12.73, 22.427], [-8.721, 11.562, 24.115], [-10.742, 10.407, 25.425], [-12.72, 13.894, 18.668], [-12.737, 16.199, 19.954], [-12.74, 16.218, 22.461], [-10.738, 15.046, 24.134], [-12.759, 13.872, 25.418], [-4.692, 6.916, 18.632], [-4.708, 9.22, 19.914], [-4.695, 9.241, 22.424], [-2.677, 8.076, 24.102], [-4.688, 6.902, 25.4], [-6.715, 10.395, 18.663], [-6.705, 12.715, 19.92], [-6.708, 12.723, 22.43], [-4.696, 11.571, 24.125], [-6.706, 10.399, 25.428], [-8.701, 13.901, 18.672], [-8.69, 16.217, 19.936], [-8.72, 16.218, 22.444], [-6.715, 15.055, 24.103], [-8.718, 13.886, 25.431], [-4.696, 13.864, 18.668], [-4.691, 16.211, 19.884], [-4.697, 16.208, 22.395], [-2.685, 15.056, 24.104], [-4.701, 13.903, 25.423], [-6.706, 17.394, 18.653], [-6.704, 19.716, 19.898], [-6.715, 19.712, 22.408], [-4.693, 18.543, 24.058], [-6.689, 17.384, 25.41], [0.03, -0.005, 15.265], [-0.909, 3.756, 15.334], [-3.701, 1.082, 15.321], [-6.509, -1.599, 15.326], [-9.274, -4.307, 15.316], [-1.879, 7.536, 15.314], [-4.652, 4.824, 15.353], [-7.459, 2.124, 15.315], [-10.243, -0.544, 15.315], [-2.786, 11.304, 15.276], [-5.578, 8.602, 15.328], [-8.364, 5.874, 15.292], [-11.175, 3.215, 15.254], [-8.984, 3.732, 14.018], [-9.882, 7.509, 14.021], [-0.622, 11.817, 13.99], [-3.425, 9.139, 14.042], [-6.182, 6.434, 14.069], [-10.836, -2.693, 14.057], [-1.536, 1.627, 14.045], [-4.349, -1.045, 14.041], [-7.118, -3.748, 14.056], [-11.797, 1.055, 14.028], [-2.485, 5.364, 14.083], [-5.269, 2.684, 14.076], [-8.07, -0.014, 14.051], [-10.534, 5.366, 11.854], [-11.464, -4.83, 11.854], [-2.169, -0.537, 11.854], [-4.957, 10.733, 11.854], [-7.746, 8.05, 11.854], [-0.31, 5.903, 11.854], [-3.098, 3.22, 11.854], [-5.887, 0.537, 11.854], [-8.675, -2.147, 11.854], [-1.239, 9.66, 11.854], [-4.028, 6.976, 11.854], [-6.816, 4.293, 11.854], [-9.605, 1.61, 11.854], [-7.436, 2.147, 10.616], [-8.366, 5.903, 10.616], [-11.154, 3.22, 10.616], [-1.859, 7.513, 10.616], [-4.648, 4.83, 10.616], [-9.295, -4.293, 10.616], [-12.084, 6.976, 10.616], [-2.788, 11.27, 10.616], [-5.577, 8.586, 10.616], [-10.224, -0.537, 10.616], [-0.93, 3.756, 10.616], [-3.718, 1.073, 10.616], [-6.506, -1.61, 10.616], [-8.985, 3.756, 8.424], [-9.915, 7.513, 8.424], [-0.62, 11.806, 8.424], [-3.408, 9.123, 8.424], [-6.197, 6.44, 8.424], [-10.844, -2.683, 8.424], [-1.549, 1.61, 8.424], [-4.338, -1.073, 8.424], [-7.126, -3.756, 8.424], [-11.774, 1.073, 8.424], [-2.479, 5.366, 8.424], [-5.267, 2.683, 8.424], [-8.056, 0.0, 8.424], [-5.887, 0.537, 7.159], [-6.816, 4.293, 7.159], [-9.605, 1.61, 7.159], [-0.31, 5.903, 7.159], [-3.098, 3.22, 7.159], [-7.746, 8.05, 7.159], [-10.534, 5.366, 7.159], [-1.239, 9.66, 7.159], [-4.028, 6.976, 7.159], [-8.675, -2.147, 7.159], [-11.464, -4.83, 7.159], [-2.169, -0.537, 7.159], [-4.957, 10.733, 7.159]]}}, {"contact_thickness": "8 planes", "contact_strains": [0.0295, 0.0295], "area_A2": 168.6, "weight": 0.5, "values": {"electron_barrier_eV": 0.692, "hole_barrier_eV": 0.845, "work_function_of_slab_underside_eV": 4.69, "vacuum_level_change_on_adding_sheet_eV": 1.334, "rigid_work_of_separation_J_per_m2": 0.233, "spacing_between_outer_planes_A": 3.368}, "largest_force_eV_per_A": 0.009, "structure_from_learned_potential": {"cell_A": [[0.0, 13.953, 0.0], [-12.083, -6.976, 0.0], [0.0, 0.0, 36.051]], "symbols": ["Se", "In", "Se", "In", "Se", "Se", "In", "Se", "In", "Se", "Se", "In", "Se", "In", "Se", "Se", "In", "Se", "In", "Se", "Se", "In", "Se", "In", "Se", "Se", "In", "Se", "In", "Se", "Se", "In", "Se", "In", "Se", "Se", "In", "Se", "In", "Se", "Se", "In", "Se", "In", "Se", "Se", "In", "Se", "In", "Se", "Se", "In", "Se", "In", "Se", "Se", "In", "Se", "In", "Se", "As", "As", "As", "As", "As", "As", "As", "As", "As", "As", "As", "As", "As", "As", "As", "As", "As", "As", "As", "As", "As", "As", "As", "As", "As", "As", "As", "As", "As", "As", "As", "As", "As", "As", "As", "As", "As", "As", "As", "As", "As", "As", "As", "As", "As", "As", "As", "As", "As", "As", "As", "As", "As", "As", "As", "As", "As", "As", "As", "As", "As", "As", "As", "As", "As", "As", "As", "As", "As", "As", "As", "As", "As", "As", "As", "As", "As", "As", "As", "As", "As", "As", "As", "As", "As", "As", "As", "As", "As", "As", "As", "As", "As", "As", "As", "As", "As", "As", "As", "As", "As", "As", "As", "As"], "positions_A": [[-14.76, 3.407, 22.315], [-14.792, 5.739, 23.552], [-14.761, 5.752, 26.058], [-12.743, 4.592, 27.771], [-14.764, 3.416, 29.04], [-10.728, 3.45, 22.339], [-10.747, 5.774, 23.568], [-10.732, 5.764, 26.075], [-8.713, 4.588, 27.74], [-10.722, 3.421, 29.051], [-12.78, 6.908, 22.33], [-12.777, 9.256, 23.521], [-12.738, 9.247, 26.029], [-10.721, 8.077, 27.755], [-12.749, 6.928, 29.05], [-14.779, 10.395, 22.24], [-14.772, 12.726, 23.473], [-14.753, 12.738, 25.982], [-12.741, 11.562, 27.698], [-14.765, 10.416, 28.998], [-8.75, 6.941, 22.302], [-8.74, 9.26, 23.531], [-8.72, 9.254, 26.04], [-6.694, 8.08, 27.711], [-8.695, 6.916, 29.037], [-10.755, 10.409, 22.28], [-10.733, 12.731, 23.52], [-10.719, 12.736, 26.028], [-8.712, 11.565, 27.733], [-10.734, 10.41, 29.032], [-12.729, 13.895, 22.273], [-12.747, 16.203, 23.545], [-12.737, 16.226, 26.052], [-10.733, 15.049, 27.74], [-12.753, 13.878, 29.017], [-4.698, 6.921, 22.238], [-4.713, 9.227, 23.514], [-4.694, 9.251, 26.022], [-2.673, 8.079, 27.704], [-4.68, 6.904, 28.998], [-6.723, 10.402, 22.278], [-6.718, 12.723, 23.525], [-6.702, 12.73, 26.035], [-4.687, 11.573, 27.74], [-6.697, 10.399, 29.032], [-8.714, 13.904, 22.287], [-8.708, 16.224, 23.536], [-8.712, 16.22, 26.043], [-6.705, 15.056, 27.72], [-8.713, 13.891, 29.035], [-4.706, 13.87, 22.28], [-4.707, 16.216, 23.49], [-4.688, 16.213, 25.999], [-2.673, 15.059, 27.721], [-4.69, 13.904, 29.03], [-6.715, 17.397, 22.262], [-6.71, 19.72, 23.495], [-6.709, 19.716, 26.004], [-4.687, 18.544, 27.666], [-6.682, 17.387, 29.011], [0.03, -0.019, 18.809], [-0.914, 3.749, 18.885], [-3.701, 1.073, 18.87], [-6.511, -1.609, 18.878], [-9.282, -4.317, 18.868], [-1.885, 7.53, 18.863], [-4.656, 4.816, 18.904], [-7.462, 2.115, 18.866], [-10.249, -0.55, 18.867], [-2.786, 11.301, 18.817], [-5.587, 8.592, 18.881], [-8.368, 5.861, 18.84], [-11.185, 3.205, 18.796], [-8.986, 3.722, 17.573], [-9.888, 7.501, 17.576], [-0.627, 11.807, 17.531], [-3.432, 9.127, 17.6], [-6.186, 6.424, 17.628], [-10.843, -2.701, 17.62], [-1.541, 1.619, 17.602], [-4.355, -1.053, 17.596], [-7.124, -3.759, 17.62], [-11.802, 1.044, 17.581], [-2.491, 5.356, 17.642], [-5.271, 2.677, 17.635], [-8.072, -0.023, 17.615], [-10.534, 5.366, 15.324], [-11.464, -4.83, 15.324], [-2.169, -0.537, 15.324], [-4.957, 10.733, 15.324], [-7.746, 8.05, 15.324], [-0.31, 5.903, 15.324], [-3.098, 3.22, 15.324], [-5.887, 0.537, 15.324], [-8.675, -2.147, 15.324], [-1.239, 9.66, 15.324], [-4.028, 6.976, 15.324], [-6.816, 4.293, 15.324], [-9.605, 1.61, 15.324], [-7.436, 2.147, 14.073], [-8.366, 5.903, 14.073], [-11.154, 3.22, 14.073], [-1.859, 7.513, 14.073], [-4.648, 4.83, 14.073], [-9.295, -4.293, 14.073], [-12.084, 6.976, 14.073], [-2.788, 11.27, 14.073], [-5.577, 8.586, 14.073], [-10.224, -0.537, 14.073], [-0.93, 3.756, 14.073], [-3.718, 1.073, 14.073], [-6.506, -1.61, 14.073], [-8.985, 3.756, 11.748], [-9.915, 7.513, 11.748], [-0.62, 11.806, 11.748], [-3.408, 9.123, 11.748], [-6.197, 6.44, 11.748], [-10.844, -2.683, 11.748], [-1.549, 1.61, 11.748], [-4.338, -1.073, 11.748], [-7.126, -3.756, 11.748], [-11.774, 1.073, 11.748], [-2.479, 5.366, 11.748], [-5.267, 2.683, 11.748], [-8.056, 0.0, 11.748], [-5.887, 0.537, 10.5], [-6.816, 4.293, 10.5], [-9.605, 1.61, 10.5], [-0.31, 5.903, 10.5], [-3.098, 3.22, 10.5], [-7.746, 8.05, 10.5], [-10.534, 5.366, 10.5], [-1.239, 9.66, 10.5], [-4.028, 6.976, 10.5], [-8.675, -2.147, 10.5], [-11.464, -4.83, 10.5], [-2.169, -0.537, 10.5], [-4.957, 10.733, 10.5], [-7.436, 2.147, 8.258], [-8.366, 5.903, 8.258], [-11.154, 3.22, 8.258], [-1.859, 7.513, 8.258], [-4.648, 4.83, 8.258], [-9.295, -4.293, 8.258], [-12.084, 6.976, 8.258], [-2.788, 11.27, 8.258], [-5.577, 8.586, 8.258], [-10.224, -0.537, 8.258], [-0.93, 3.756, 8.258], [-3.718, 1.073, 8.258], [-6.506, -1.61, 8.258], [-4.338, -1.073, 7.0], [-5.267, 2.683, 7.0], [-8.056, 0.0, 7.0], [-10.844, -2.683, 7.0], [-1.549, 1.61, 7.0], [-6.197, 6.44, 7.0], [-8.985, 3.756, 7.0], [-11.774, 1.073, 7.0], [-2.479, 5.366, 7.0], [-7.126, -3.756, 7.0], [-9.915, 7.513, 7.0], [-0.62, 11.806, 7.0], [-3.408, 9.123, 7.0]]}, "structure_after_dft": {"cell_A": [[0.0, 13.953, 0.0], [-12.083, -6.976, 0.0], [0.0, 0.0, 36.051]], "symbols": ["Se", "In", "Se", "In", "Se", "Se", "In", "Se", "In", "Se", "Se", "In", "Se", "In", "Se", "Se", "In", "Se", "In", "Se", "Se", "In", "Se", "In", "Se", "Se", "In", "Se", "In", "Se", "Se", "In", "Se", "In", "Se", "Se", "In", "Se", "In", "Se", "Se", "In", "Se", "In", "Se", "Se", "In", "Se", "In", "Se", "Se", "In", "Se", "In", "Se", "Se", "In", "Se", "In", "Se", "As", "As", "As", "As", "As", "As", "As", "As", "As", "As", "As", "As", "As", "As", "As", "As", "As", "As", "As", "As", "As", "As", "As", "As", "As", "As", "As", "As", "As", "As", "As", "As", "As", "As", "As", "As", "As", "As", "As", "As", "As", "As", "As", "As", "As", "As", "As", "As", "As", "As", "As", "As", "As", "As", "As", "As", "As", "As", "As", "As", "As", "As", "As", "As", "As", "As", "As", "As", "As", "As", "As", "As", "As", "As", "As", "As", "As", "As", "As", "As", "As", "As", "As", "As", "As", "As", "As", "As", "As", "As", "As", "As", "As", "As", "As", "As", "As", "As", "As", "As", "As", "As", "As", "As"], "positions_A": [[-14.748, 3.405, 22.191], [-14.78, 5.738, 23.427], [-14.764, 5.746, 25.934], [-12.75, 4.595, 27.643], [-14.774, 3.42, 28.918], [-10.718, 3.446, 22.22], [-10.734, 5.774, 23.449], [-10.739, 5.76, 25.955], [-8.72, 4.595, 27.609], [-10.727, 3.424, 28.93], [-12.766, 6.908, 22.206], [-12.761, 9.263, 23.391], [-12.748, 9.241, 25.9], [-10.73, 8.081, 27.614], [-12.759, 6.935, 28.922], [-14.767, 10.4, 22.105], [-14.758, 12.728, 23.352], [-14.757, 12.735, 25.863], [-12.749, 11.562, 27.561], [-14.773, 10.416, 28.872], [-8.743, 6.941, 22.174], [-8.731, 9.266, 23.403], [-8.726, 9.25, 25.912], [-6.7, 8.086, 27.578], [-8.704, 6.924, 28.911], [-10.744, 10.418, 22.143], [-10.714, 12.739, 23.394], [-10.725, 12.735, 25.904], [-8.72, 11.567, 27.592], [-10.742, 10.413, 28.902], [-12.718, 13.899, 22.146], [-12.734, 16.204, 23.432], [-12.74, 16.223, 25.938], [-10.738, 15.051, 27.611], [-12.759, 13.877, 28.895], [-4.689, 6.92, 22.111], [-4.705, 9.226, 23.391], [-4.694, 9.246, 25.901], [-2.677, 8.081, 27.579], [-4.688, 6.908, 28.877], [-6.712, 10.4, 22.139], [-6.703, 12.72, 23.396], [-6.708, 12.728, 25.906], [-4.696, 11.576, 27.601], [-6.706, 10.405, 28.905], [-8.698, 13.906, 22.148], [-8.687, 16.222, 23.412], [-8.719, 16.223, 25.92], [-6.714, 15.061, 27.579], [-8.717, 13.892, 28.908], [-4.693, 13.868, 22.144], [-4.689, 16.216, 23.362], [-4.696, 16.214, 25.872], [-2.685, 15.061, 27.581], [-4.701, 13.908, 28.9], [-6.702, 17.4, 22.13], [-6.701, 19.721, 23.376], [-6.714, 19.717, 25.885], [-4.693, 18.549, 27.536], [-6.689, 17.389, 28.886], [0.03, -0.006, 18.742], [-0.908, 3.755, 18.812], [-3.7, 1.083, 18.799], [-6.509, -1.599, 18.805], [-9.274, -4.307, 18.795], [-1.879, 7.536, 18.793], [-4.651, 4.824, 18.832], [-7.459, 2.125, 18.794], [-10.243, -0.544, 18.794], [-2.786, 11.304, 18.754], [-5.578, 8.602, 18.807], [-8.364, 5.873, 18.771], [-11.175, 3.215, 18.733], [-8.984, 3.732, 17.499], [-9.882, 7.509, 17.502], [-0.622, 11.816, 17.469], [-3.425, 9.14, 17.522], [-6.182, 6.435, 17.549], [-10.836, -2.694, 17.538], [-1.535, 1.627, 17.525], [-4.349, -1.044, 17.522], [-7.117, -3.748, 17.537], [-11.797, 1.055, 17.509], [-2.485, 5.364, 17.563], [-5.27, 2.684, 17.556], [-8.07, -0.014, 17.532], [-10.534, 5.366, 15.337], [-11.464, -4.83, 15.337], [-2.169, -0.537, 15.337], [-4.957, 10.733, 15.337], [-7.746, 8.05, 15.337], [-0.31, 5.903, 15.337], [-3.098, 3.22, 15.337], [-5.887, 0.537, 15.337], [-8.675, -2.147, 15.337], [-1.239, 9.66, 15.337], [-4.028, 6.976, 15.337], [-6.816, 4.293, 15.337], [-9.605, 1.61, 15.337], [-7.436, 2.147, 14.097], [-8.366, 5.903, 14.097], [-11.154, 3.22, 14.097], [-1.859, 7.513, 14.097], [-4.648, 4.83, 14.097], [-9.295, -4.293, 14.097], [-12.084, 6.976, 14.097], [-2.788, 11.27, 14.097], [-5.577, 8.586, 14.097], [-10.224, -0.537, 14.097], [-0.93, 3.756, 14.097], [-3.718, 1.073, 14.097], [-6.506, -1.61, 14.097], [-8.985, 3.756, 11.897], [-9.915, 7.513, 11.897], [-0.62, 11.806, 11.897], [-3.408, 9.123, 11.897], [-6.197, 6.44, 11.897], [-10.844, -2.683, 11.897], [-1.549, 1.61, 11.897], [-4.338, -1.073, 11.897], [-7.126, -3.756, 11.897], [-11.774, 1.073, 11.897], [-2.479, 5.366, 11.897], [-5.267, 2.683, 11.897], [-8.056, 0.0, 11.897], [-5.887, 0.537, 10.658], [-6.816, 4.293, 10.658], [-9.605, 1.61, 10.658], [-0.31, 5.903, 10.658], [-3.098, 3.22, 10.658], [-7.746, 8.05, 10.658], [-10.534, 5.366, 10.658], [-1.239, 9.66, 10.658], [-4.028, 6.976, 10.658], [-8.675, -2.147, 10.658], [-11.464, -4.83, 10.658], [-2.169, -0.537, 10.658], [-4.957, 10.733, 10.658], [-7.436, 2.147, 8.461], [-8.366, 5.903, 8.461], [-11.154, 3.22, 8.461], [-1.859, 7.513, 8.461], [-4.648, 4.83, 8.461], [-9.295, -4.293, 8.461], [-12.084, 6.976, 8.461], [-2.788, 11.27, 8.461], [-5.577, 8.586, 8.461], [-10.224, -0.537, 8.461], [-0.93, 3.756, 8.461], [-3.718, 1.073, 8.461], [-6.506, -1.61, 8.461], [-4.338, -1.073, 7.198], [-5.267, 2.683, 7.198], [-8.056, 0.0, 7.198], [-10.844, -2.683, 7.198], [-1.549, 1.61, 7.198], [-6.197, 6.44, 7.198], [-8.985, 3.756, 7.198], [-11.774, 1.073, 7.198], [-2.479, 5.366, 7.198], [-7.126, -3.756, 7.198], [-9.915, 7.513, 7.198], [-0.62, 11.806, 7.198], [-3.408, 9.123, 7.198]]}}], "notes_on_the_results": {"notes": ["the sheet is polar, so its ionisation energy and affinity are those of the side that faces the contact; on the free sheet's far side the vacuum level differs from that side's by +1.36 eV, in r²SCAN"]}, "run_times": ["starting structure from the learned potential PET-MAD, 2 runs (138 to 164 atoms): 34 to 38 s each on 16 vCPUs (Intel Xeon).", "r²SCAN+rVV10 relaxation in our DFT code, 2 runs (138 to 164 atoms): 1,744 to 2,430 s each on 60 vCPUs (AMD EPYC).", "r²SCAN+rVV10 single point in our DFT code, 2 runs (138 to 164 atoms): 348 to 520 s each on 60 vCPUs (AMD EPYC).", "r²SCAN+rVV10 single points on the whole and its two parts in our DFT code, 2 runs (138 to 164 atoms): 402 to 567 s each on 60 vCPUs (AMD EPYC, Intel Xeon)."]}